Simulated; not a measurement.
{"formula": "WMo4Al", "space_group": "C2/m", "property": "optical response and colour of a metal", "method": {"name": "r²SCAN", "program": "dft", "known_error": "In our tests on 21 metals, its reflectance near 633 nm missed the measured one by 4 percentage points in the median, but by 19 to 28 in copper, TiN and AuAl₂, and in an earlier test by 38 in VN."}, "notes": ["The spectrum is that of independent particles, without local fields or spin–orbit coupling. The free electrons' damping isn't calculated, but taken as 0.1 eV. The transitions between bands are smeared by 0.1 eV, and their lifetimes, which would smooth peaks and dips, are left out.", "A reflectance is a flat surface's at normal incidence, and the colour is that of its mirror reflection in daylight. They and ε are means over polarisations. The film is free-standing and has that mean ε, and the sunlight is AM1.5G. The sphere is far smaller than the wavelength, and a value for a range is a mean over photon energy. The dip is the lowest clear local minimum from 390 to 750 nm, and its place is only rough.", "The lowest plasmon is taken as the first energy at which ε₁ rises through zero with an ε₂ under 2, or under 5 if that zero is sharp. The strongest peak of energy loss can lie far higher. Over 8 eV ε₁ often grazes zero, so the plasmon can be many eV wide, and another zero could have counted. Its energy hasn't been tested against measurement."], "structure": {"cell": {"a": 9.894, "b": 3.146, "c": 6.313, "beta": 108.77}, "sites": [["W", "2a", 0, 0, 0], ["Mo", "4i", 0.3256, 0, 0.6667], ["Mo", "4i", 0.3317, 0, 0.1617], ["Al", "2c", 0, 0, 0.5]], "relaxed_in": "r²SCAN", "starting_structure": "a calculated one from the Alexandria database"}, "values": {"unscreened_plasma_energy_of_free_electrons_eV": 3.61, "least_unscreened_plasma_energy_over_polarisations_eV": 3.42, "polarisation_of_plasmon_and_onset": "in the direction in which the crystal conducts best", "lowest_plasmon_eV": 23.56, "interband_onset_eV": null, "reflectance_percent": {"450 nm": 57, "550 nm": 59, "633 nm": 59, "650 nm": 59}, "permittivity_at_633_nm": {"ε1": 7.6, "ε2": 34}, "dip_in_reflectance": {"wavelength_nm": 410, "reflectance_percent": 56}, "interband_ε2": {"0.5 eV": 73, "0.75 eV": 53, "1 eV": 49, "1.25 eV": 48, "1.5 eV": 40, "2 eV": 33, "3 eV": 25, "5 eV": 18}, "colour_CIELAB": {"L*": 81, "a*": -1, "b*": 1, "C*": 1}, "sunlight_absorbed_by_an_opaque_piece_percent": 39, "daylight_through_a_10_nm_film_percent": 13, "width_of_hyperbolic_range_eV": 0.0, "absorption_of_a_small_sphere_in_water_um2_per_um3": {"400 to 700 nm": 8.3, "700 to 1350 nm": 3.1}, "mean_interband_ε2_from_800_to_2500_nm": 51}, "ground_state": {"method": "r²SCAN", "program": "dft", "energy_above_hull_meV_per_atom": 90, "magnetic_order": "none"}, "notes_on_the_results": {"notes": ["The free electrons' plasma energy is 3.61 eV (3.8 along b, 3.6 at 47° from a and 3.4 at 28° from c). The plasmon is given for light polarised in the direction in which the crystal conducts best. That polarisation's ε₁ first rises through zero at 0.67 eV, but with an ε₂ of 61 that is too damped to count as a plasmon. The lowest zero that is sharp, or has little loss, is the plasmon at 23.56 eV.", "For light polarised in the direction in which the crystal conducts best, the ε₂ of the transitions between bands is already over 1 at 0.3 eV, the lowest energy that is looked at, so no onset is given. A clear window, in which it stays under 1 just above the plasmon, is looked for only where the plasmon lies under 5 eV.", "At 633 nm, depending on the polarisation, the reflectance runs from 57 to 62%, a contrast of 6 points by the unrounded values.", "The absorption of a small sphere of it in water has no strong, clear peak between 0.5 and 5 eV, but rises to 29 μm² per μm³ by 5 eV. The sphere's plasmon needs ε₁ near −3.5 and a small ε₂.", "From 2.24 eV to 2.97 eV, ε₁ is negative for one polarisation and positive for another, and that is the widest of several such stretches. But to count as hyperbolic it has to be larger in size than ε₂ in both, and no such range is 0.05 eV wide. Within that stretch it comes nearest at 2.64 eV, where ε is −2.2 + 27i along b and 8.3 + 30i at 44° from a."]}, "run_times": {"this_property": ["r²SCAN single point with independent-particle optics (6 atoms, 756 k-points, 91 bands, k·p interpolation between the k-points): 2.3 min on 4 vCPUs (Intel Xeon)."]}}